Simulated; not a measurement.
{"material": "amorphous SiO₂/largely crystalline HfO₂ with an oxide layer of 50% Sm and 50% Te", "family": "dipole layers between amorphous silica and largely crystalline hafnia", "design": {"dopant": "Sm", "codopant": "Te", "share": 50}, "added_cations_1e14_per_cm2": {"Sm": 3.63, "Te": 3.63}, "method": "Learned potentials made this structure. NEP89 quenched the two films, and PET-MAD relaxed them, and then, with every mass set to 25 u, melted the middle of the stack at 5000 K, held it at 3200 K for 4.5 ps, cooled it to 1400 K in 9 ps and then to 100 K, and relaxed it. r²SCAN in our DFT code at 500 eV (PAW, Γ point, dipole correction) then relaxed it for up to 12 steps, towards 0.12 eV/Å. Atoms tagged 0 stayed where the potentials put them, and those tagged 2 moved as one body. The undoped stacks' and crystalline oxides' values were calculated beforehand in our DFT code, with the same PAW files. A threshold shift is the vacuum step of a blank, which is the same stack with a layer of HfO₂, less this stack's. The learned potential is poor for open 4f shells, so it melted Y in place of Sm, and only the DFT relaxation tells the two apart. There Sm is trivalent, with its 4f electrons held in the core, so their levels are left out of the gap.", "check_against_measurements": "This method missed its check: for six elements, differences between mean shifts were 0.32 V off, where 0.25 was allowed and predicting no change gives 0.44. That supports a large change's direction, and not its size. The other quantities are unchecked. No measured shift was compared for Sm. No measured shift was compared for Te.", "limits": "There is no silicon channel, gate metal or fixed charge, and the layer was put at the interface by hand. The potentials have no explicit long-range electrostatics. PET-MAD's energies favour large dipoles more than r²SCAN's do, so it probably exaggerates differences between layers. The slab's free faces can set its gap. The melt's height is fixed by an assumed volume for each oxide, which the added thickness mostly repeats.", "note": "This is one small glass. Its step scatters from glass to glass by 0.6 to 1.2 V, depending on the layer, so only the mean of many is a prediction. A state's shares are as our DFT code divides it among the atoms, and another division would give other shares.", "caution": "Some of these results are doubtful; see the notes after them.", "zero_of_the_shifts": "The blank only adds HfO₂ to HfO₂, which should shift nothing, yet its vacuum step lies 0.26 ± 0.05 V from that of the stack with no layer, for an unknown cause. So the zero of these shifts is unsure by about that much, and those from the blank were mostly more negative than the measured ones.", "threshold_shift_of_all_cells_V": {"mean": -0.492, "standard_error": 0.078, "cells": 128, "mean_from_the_stack_with_no_layer": -0.228}, "r2SCAN": {"vacuum_step_hafnia_less_silica_eV": 0.328, "slab_gap_eV": 3.146, "highest_filled_state_shares": {"Si": 0.0, "O": 0.77, "Hf": 0.04, "Te": 0.18, "Sm": 0.01}, "lowest_empty_state_shares": {"Si": 0.01, "O": 0.51, "Hf": 0.02, "Te": 0.45, "Sm": 0.01}, "threshold_shift_V": -1.872, "largest_force_left_eV_per_angstrom": 0.255, "dopants": {"Sm": {"effective_coordination_number": 6.08, "oxygen_bond_angstrom": 2.351, "share_of_its_oxygens_on_Si": 0.22, "share_of_its_oxygens_on_Hf": 0.67}, "Te": {"effective_coordination_number": 3.47, "oxygen_bond_angstrom": 1.942, "share_of_its_oxygens_on_Si": 0.0, "share_of_its_oxygens_on_Hf": 0.64}}, "Si_O_Si_bridges": 46, "oxygens_on_one_Si": 4, "O_O_bonds": 0}, "structure_from_the_learned_potentials": {"cell_angstrom": [10.5, 10.5, 29.0], "elements": "Si O Si Si Si O O O O Si O O Si O O O O O Si O O Si O O Si Si O Si O Si O O O O Si O O Si O Si O O O Si Si O Si Si Si O Si O O O Si O O O O O O O O Si O O O O O Si O O Hf O Hf O O O O O O Hf O O O Hf Hf O Hf O O Hf Hf Hf O O Hf O Hf O O Hf Hf Hf O Hf O O O Hf O O Hf Hf Hf O O O O O O Hf O O Hf O O O O O O O O O O Hf O O Hf Hf O O O O O Te Te O O O O Te Sm O Sm O O Sm O Te Sm O O O O O", "tags": "0000100111000100000111001101100111011011100001101100001110011011110010002212121222122121222221112111211221222211221221211221112222211111121111111111111111111111111111", "positions_angstrom": [[8.664, 9.329, 6.004], [10.185, 8.838, 5.943], [7.684, 6.596, 5.857], [7.259, 2.282, 8.283], [8.94, 8.524, 10.932], [2.057, 10.131, 5.925], [5.978, 1.662, 7.49], [2.269, 5.858, 11.127], [4.158, 7.455, 11.692], [2.76, 2.352, 8.848], [9.453, 3.037, 5.01], [3.985, 9.291, 7.401], [4.941, 5.082, 6.03], [10.323, 0.126, 9.09], [10.035, 4.465, 7.26], [1.264, 8.725, 7.989], [8.048, 9.364, 7.524], [1.68, 3.224, 8.057], [7.469, 8.053, 8.324], [3.765, 10.065, 12.244], [3.485, 7.34, 9.168], [2.141, 9.967, 12.169], [6.226, 5.941, 5.514], [8.746, 0.332, 5.394], [5.166, 4.36, 8.966], [3.65, 6.476, 10.527], [8.416, 2.32, 7.168], [9.257, 0.805, 10.124], [4.125, 3.151, 9.082], [5.539, 1.998, 5.944], [4.389, 0.881, 5.673], [10.179, 5.684, 12.168], [10.293, 8.166, 10.097], [7.903, 1.454, 9.511], [3.386, 0.126, 6.715], [2.17, 1.943, 10.269], [0.396, 4.864, 9.705], [2.026, 5.938, 5.878], [8.794, 10.132, 11.132], [4.826, 8.982, 11.663], [6.67, 3.689, 8.945], [6.88, 1.986, 5.021], [7.811, 8.13, 5.256], [4.512, 8.522, 8.702], [0.859, 4.606, 8.174], [10.05, 1.97, 10.928], [1.092, 2.108, 11.441], [1.22, 8.806, 6.368], [0.849, 5.055, 11.254], [4.816, 5.325, 10.253], [9.922, 4.499, 5.631], [8.8, 5.603, 5.235], [1.813, 5.718, 7.479], [5.887, 7.891, 8.183], [9.491, 6.668, 13.337], [1.212, 3.632, 11.992], [6.074, 8.783, 12.645], [4.932, 5.23, 7.634], [3.539, 5.602, 5.412], [1.828, 9.633, 10.563], [1.46, 0.949, 12.501], [0.9, 5.006, 5.114], [4.943, 9.346, 10.055], [0.742, 9.29, 9.409], [7.782, 8.009, 9.911], [8.983, 7.912, 12.407], [4.967, 3.49, 5.72], [1.839, 7.519, 5.625], [1.62, 8.921, 13.241], [8.409, 1.913, 5.597], [7.998, 6.759, 7.472], [3.024, 1.074, 7.958], [6.284, 5.249, 22.464], [7.396, 3.499, 22.173], [4.625, 0.001, 19.828], [10.117, 10.496, 21.976], [3.328, 7.01, 18.275], [7.726, 1.75, 23.987], [6.016, 1.659, 20.316], [4.918, 1.746, 23.939], [10.116, 3.492, 21.971], [3.62, 10.496, 23.562], [5.342, 2.699, 12.411], [2.148, 10.495, 22.17], [7.397, 0.001, 22.174], [2.095, 8.64, 18.505], [1.032, 1.746, 22.453], [1.845, 5.559, 16.322], [1.034, 8.746, 22.455], [2.476, 8.747, 23.985], [2.475, 1.749, 23.978], [8.872, 3.496, 23.56], [1.034, 5.245, 22.454], [10.13, 3.594, 19.854], [8.518, 0.345, 18.641], [3.454, 1.575, 19.848], [6.285, 8.75, 22.462], [3.518, 3.532, 14.937], [9.916, 7.054, 19.84], [8.369, 3.026, 19.341], [4.868, 10.499, 21.979], [4.656, 7.041, 19.873], [2.119, 5.399, 18.616], [8.871, 10.498, 23.562], [7.728, 5.247, 23.99], [0.828, 10.489, 16.239], [10.17, 1.747, 23.932], [4.918, 5.248, 23.938], [2.146, 6.996, 22.171], [6.282, 1.749, 22.463], [1.971, 1.494, 16.033], [6.034, 4.872, 13.58], [3.62, 6.995, 23.563], [3.618, 3.496, 23.562], [1.979, 3.472, 16.301], [10.115, 6.995, 21.972], [4.918, 8.746, 23.935], [6.001, 8.756, 20.262], [2.475, 5.246, 23.984], [5.72, 3.397, 18.347], [0.752, 10.309, 18.209], [8.874, 6.996, 23.563], [7.728, 8.752, 23.989], [0.409, 1.77, 20.281], [4.413, 3.309, 19.805], [3.565, 5.211, 20.062], [4.867, 6.997, 21.979], [10.17, 5.244, 23.928], [4.867, 3.496, 21.98], [2.147, 3.498, 22.167], [10.17, 8.742, 23.931], [0.846, 8.739, 20.271], [2.979, 3.65, 18.032], [0.852, 5.306, 20.33], [5.916, 0.139, 18.138], [10.039, 10.43, 19.843], [0.742, 7.019, 18.299], [7.396, 7.0, 22.179], [8.984, 2.346, 15.22], [7.087, 1.858, 18.425], [6.1, 6.84, 18.419], [8.84, 8.698, 20.002], [6.101, 5.246, 20.326], [3.463, 8.798, 20.063], [4.188, 8.642, 15.126], [4.072, 4.464, 13.426], [4.916, 10.02, 16.235], [8.685, 6.828, 17.987], [10.438, 3.667, 15.505], [8.027, 2.639, 13.491], [6.47, 8.844, 16.214], [7.281, 5.28, 18.765], [10.162, 5.825, 16.434], [8.758, 5.386, 20.102], [7.341, 8.807, 18.417], [8.178, 6.268, 14.197], [4.094, 6.181, 14.282], [6.101, 7.428, 14.303], [1.59, 8.679, 16.368], [6.937, 3.628, 12.345], [2.303, 7.477, 14.739], [7.668, 2.446, 16.575], [3.675, 9.804, 17.718], [0.379, 4.177, 18.041], [9.648, 0.53, 15.407], [0.134, 6.84, 14.475]]}, "structure_after_r2SCAN": {"cell_angstrom": [10.5, 10.5, 29.0], "elements": "Si O Si Si Si O O O O Si O O Si O O O O O Si O O Si O O Si Si O Si O Si O O O O Si O O Si O Si O O O Si Si O Si Si Si O Si O O O Si O O O O O O O O Si O O O O O Si O O Hf O Hf O O O O O O Hf O O O Hf Hf O Hf O O Hf Hf Hf O O Hf O Hf O O Hf Hf Hf O Hf O O O Hf O O Hf Hf Hf O O O O O O Hf O O Hf O O O O O O O O O O Hf O O Hf Hf O O O O O Te Te O O O O Te Sm O Sm O O Sm O Te Sm O O O O O", "tags": "0000100111000100000111001101100111011011100001101100001110011011110010002212121222122121222221112111211221222211221221211221112222211111121111111111111111111111111111", "positions_angstrom": [[8.664, 9.329, 6.004], [10.185, 8.838, 5.943], [7.684, 6.596, 5.857], [7.259, 2.282, 8.283], [8.924, 8.535, 10.94], [2.057, 10.131, 5.925], [5.978, 1.662, 7.49], [2.306, 5.916, 11.193], [4.109, 7.596, 11.716], [2.788, 2.369, 8.83], [9.453, 3.037, 5.01], [3.985, 9.291, 7.401], [4.941, 5.082, 6.03], [10.338, 0.078, 9.054], [10.035, 4.465, 7.26], [1.264, 8.725, 7.989], [8.048, 9.364, 7.524], [1.68, 3.224, 8.057], [7.469, 8.053, 8.324], [3.825, 10.21, 12.179], [3.481, 7.359, 9.189], [2.203, 10.107, 12.191], [6.226, 5.941, 5.514], [8.746, 0.332, 5.394], [5.184, 4.392, 8.982], [3.681, 6.537, 10.568], [8.416, 2.32, 7.168], [9.301, 0.795, 10.082], [4.129, 3.199, 9.062], [5.539, 1.998, 5.944], [4.389, 0.881, 5.673], [10.092, 5.663, 11.926], [10.303, 8.146, 10.147], [7.927, 1.441, 9.495], [3.386, 0.126, 6.715], [2.244, 1.942, 10.258], [0.453, 4.906, 9.676], [2.026, 5.938, 5.878], [8.872, 10.146, 11.135], [4.871, 9.112, 11.593], [6.687, 3.706, 8.92], [6.88, 1.986, 5.021], [7.811, 8.13, 5.256], [4.512, 8.522, 8.702], [0.859, 4.606, 8.174], [10.121, 2.018, 10.761], [1.122, 2.171, 11.372], [1.22, 8.806, 6.368], [0.896, 5.085, 11.21], [4.848, 5.397, 10.251], [9.922, 4.499, 5.631], [8.8, 5.603, 5.235], [1.813, 5.718, 7.479], [5.887, 7.891, 8.183], [9.661, 6.615, 13.188], [1.25, 3.677, 11.933], [6.251, 8.899, 12.326], [4.932, 5.23, 7.634], [3.539, 5.602, 5.412], [1.803, 9.619, 10.636], [1.448, 1.049, 12.465], [0.9, 5.006, 5.114], [4.898, 9.427, 9.981], [0.754, 9.26, 9.436], [7.792, 8.024, 9.897], [8.859, 7.841, 12.4], [4.967, 3.49, 5.72], [1.839, 7.519, 5.625], [1.771, 9.225, 13.453], [8.409, 1.913, 5.597], [7.998, 6.759, 7.472], [3.024, 1.074, 7.958], [6.734, 5.058, 21.914], [7.846, 3.308, 21.623], [5.017, -0.198, 19.315], [10.567, 10.305, 21.426], [3.767, 6.793, 17.732], [8.177, 1.558, 23.437], [6.439, 1.491, 19.763], [5.368, 1.555, 23.389], [10.566, 3.3, 21.421], [4.07, 10.305, 23.012], [5.837, 2.414, 11.748], [2.598, 10.304, 21.62], [7.848, -0.19, 21.624], [2.495, 8.424, 17.972], [1.483, 1.555, 21.902], [2.266, 5.244, 15.714], [1.484, 8.555, 21.905], [2.926, 8.556, 23.435], [2.925, 1.558, 23.428], [9.322, 3.305, 23.01], [1.484, 5.054, 21.904], [10.56, 3.401, 19.326], [8.92, 0.223, 18.188], [3.871, 1.383, 19.358], [6.735, 8.559, 21.912], [4.024, 3.193, 14.642], [10.335, 6.874, 19.315], [8.81, 2.916, 18.681], [5.318, 10.308, 21.429], [5.102, 6.856, 19.321], [2.587, 5.182, 18.104], [9.322, 10.307, 23.012], [8.179, 5.056, 23.439], [1.28, 10.078, 15.472], [10.62, 1.556, 23.382], [5.369, 5.056, 23.388], [2.596, 6.805, 21.621], [6.732, 1.558, 21.913], [2.31, 1.201, 15.506], [6.587, 4.333, 13.35], [4.071, 6.804, 23.013], [4.068, 3.305, 23.012], [2.29, 3.154, 15.897], [10.565, 6.804, 21.422], [5.368, 8.555, 23.385], [6.431, 8.57, 19.711], [2.925, 5.055, 23.434], [6.178, 3.302, 17.848], [1.083, 9.988, 17.533], [9.324, 6.805, 23.013], [8.178, 8.561, 23.439], [0.844, 1.581, 19.709], [4.835, 3.116, 19.29], [4.012, 5.022, 19.547], [5.317, 6.805, 21.429], [10.62, 5.053, 23.378], [5.317, 3.305, 21.43], [2.597, 3.307, 21.617], [10.62, 8.55, 23.381], [1.302, 8.546, 19.724], [3.406, 3.398, 17.561], [1.292, 5.079, 19.787], [6.26, 0.01, 17.58], [10.519, 10.238, 19.255], [1.185, 6.74, 17.801], [7.846, 6.809, 21.629], [9.36, 1.946, 14.76], [7.498, 1.678, 17.916], [6.514, 6.624, 17.832], [9.309, 8.545, 19.514], [6.558, 5.084, 19.777], [3.904, 8.586, 19.524], [4.582, 8.509, 14.72], [4.616, 4.14, 13.189], [5.259, 9.998, 15.757], [9.134, 6.722, 17.501], [10.76, 3.322, 15.047], [8.423, 2.116, 12.993], [6.866, 8.892, 15.667], [7.681, 5.049, 18.201], [10.474, 5.585, 15.971], [9.18, 5.196, 19.539], [7.798, 8.644, 17.865], [8.58, 6.105, 14.261], [4.717, 5.88, 13.942], [6.542, 7.405, 13.984], [2.046, 8.291, 15.947], [7.425, 3.287, 11.947], [2.791, 7.143, 14.312], [7.959, 2.111, 16.006], [4.051, 9.654, 17.213], [0.873, 3.895, 17.506], [9.954, 0.122, 15.009], [0.512, 6.802, 14.008]]}, "notes_on_the_results": {"known_limit": "Where our DFT code holds a lanthanide's 4f shell in the core, it uses pslibrary's PAW files with an added f projector. That projector was set by agreement with VASP, so a repeat in VASP isn't wholly independent. "}, "run_times": ["melt and quench of 2 cells with the learned potential PET-MAD, 64 runs (166 atoms): 2,149 to 7,914 s each on 4 vCPUs (AMD EPYC, Intel Xeon).", "r²SCAN relaxation in our DFT code, 128 runs (166 atoms): 129 to 959 s each on 16 vCPUs (AMD EPYC, Intel Xeon).", "HSE06 single point in our DFT code, 4 runs (166 atoms): 522 to 1,186 s each on 16 vCPUs (AMD EPYC, Intel Xeon)."]}